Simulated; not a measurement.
{"formula": "P2S7", "space_group": "P-1", "property": "large polarons", "method": {"name": "r²SCAN+rVV10, by Fröhlich's model and Feynman's solution of it, from the band masses, the Born charges and the vibrations at Γ, with the response to a field in r²SCAN", "program": "dft", "known_error": "In our tests on six simple semiconductors and halides, the electrons' coupling lay within 20% of the value that follows from measurements in five (listed by Devreese, arXiv:cond-mat/0004497) and was half of it in CuCl (whose measured phonon we took from memory), and holes, edges of d or f bands and compounds of Pb, Bi or Po weren't tested."}, "notes": ["Masses are in electron masses, at the polar phonons' energy from each band edge, and α is the Fröhlich coupling. The model leaves out short-range forces, which can trap a carrier whatever its α.", "Here k is in the reciprocal vectors of the cell that is given.", "The remaining notes are on the crystal's structure and ground state.", "The gap in r²SCAN+rVV10 is typically 20 to 30% too narrow, by our tests."], "structure": {"cell": {"a": 6.018, "b": 6.497, "c": 11.102, "alpha": 82.86, "beta": 89.82, "gamma": 85.2}, "sites": [["P", "2i", 0.0546, 0.1703, 0.0644], ["P", "2i", 0.3698, 0.198, 0.5056], ["S", "2i", 0.1567, 0.8474, 0.087], ["S", "2i", 0.1489, 0.7716, 0.7863], ["S", "2i", 0.2426, 0.2507, 0.6774], ["S", "2i", 0.2836, 0.3618, 0.0487], ["S", "2i", 0.2728, 0.4318, 0.3891], ["S", "2i", 0.2834, 0.9, 0.472], ["S", "2i", 0.3747, 0.9915, 0.7872]], "relaxed_in": "r²SCAN+rVV10", "starting_structure": "a calculated one from the Materials Project"}, "values": {"electron_frohlich_coupling": 0.897, "electron_polaron_binding_meV": 38, "electron_polaron_mass_m_e": 2.0, "hole_frohlich_coupling": 1.02, "hole_polaron_binding_meV": 44, "hole_polaron_mass_m_e": 2.4, "mean_longitudinal_polar_phonon_meV": 43}, "ground_state": {"method": "r²SCAN+rVV10", "program": "dft", "energy_above_hull_meV_per_atom": 0, "magnetic_order": "none"}, "notes_on_the_results": {"notes": ["ε∞ is 5.11 and ε₀ is 6.14, and 1/ε∞ − 1/ε₀, as a mean over directions, is 0.0330. The longitudinal polar modes that screen most lie between 18 and 87 meV. One mean stands for them only roughly.", "Electrons, at the zone-boundary point k = (0.5, 0, −0.5): the conductivity mass is 1.6, and α uses ⟨√m⟩² = 2.0. Summed over the polar modes, α is 0.90, and with a mean phonon of 42 meV the length √(ħ/2mω) is 6.8 Å. The polaron is bound by 38.5 meV, and its mass is 2.0. With the band's anisotropy, the coupling adds to the polaron's mass, to first order, as α = 1.19 would in a round band. By direction and band, the masses run from about 0.75 to 18 or more, so one mass stands for them only roughly.", "Holes, at the zone-boundary point k = (0, 0, 0.5): the conductivity mass is 1.9, and α uses ⟨√m⟩² = 2.6. Summed over the polar modes, α is 1.02, and with a mean phonon of 43 meV the length √(ħ/2mω) is 5.8 Å. That is only a few atomic spacings, so the model's values are rough. The polaron is bound by 43.9 meV, and its mass is 2.4. With the band's anisotropy, the coupling adds to the polaron's mass, to first order, as α = 1.41 would in a round band. By direction and band, the masses run from about 0.81 to 11 or more, so one mass stands for them only roughly.", "Each band within 0.12 eV of an edge is calculated out to 0.4 Å⁻¹ from it, and interpolated smoothly between the calculated directions. The conductivity mass is from the carriers' mean squared speed in those bands, by Boltzmann's weights. Their kT is set to two fifths of the phonons' energy, so that a parabolic band's current would be carried at that energy.", "For the coupling and the range of masses, a band is taken as a parabola in each direction, which understates α and the polaron's mass where it flattens further out. Where it doesn't reach the phonons' energy, the parabola is fitted where it comes nearest to that, and is rough. In the coupling, a split-off band counts by its Boltzmann factor at 300 K, or is left out if it's over 0.04 eV away and flat in some direction. A polaron's mass is the conductivity mass times the factor that Feynman's whole solution gives for the ellipsoid that best fits its band."]}, "run_times": {"this_property": ["r²SCAN+rVV10 finite-difference Γ-point phonons with their ground state (18 atoms, 40 k-points): 3.4 min on 16 vCPUs (AMD EPYC).", "r²SCAN DFPT permittivity and Born charges with their ground state (18 atoms, 40 k-points, further k-points of its own for the field's response): 15 s on 16 vCPUs (AMD EPYC).", "r²SCAN+rVV10 single point with band energies, 3 runs (18 atoms, 24 k-points): from 4 s (bands at 8 k-points) to 17 s (bands at 189 k-points) on 16 vCPUs (AMD EPYC), summing to 33 s.", "r²SCAN+rVV10 single point with band energies (18 atoms, 24 k-points, bands at 190 k-points): 84 s on 4 vCPUs (Intel Xeon).", "Together these used 73 vCPU-minutes."]}}